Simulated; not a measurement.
{"series": "abstraction by a radical, as the site's atoms change (reaction: H(g) + Cl* → HCl(g); crystal: Si; face: (001)-2×1; cover of the other sites: Cl)", "what_changes": "the site's atoms", "about": "These values are gathered from the members' own records, and the series may have further members that aren't given here. A pair of members is compared in the methods that have both. The methods disagree on it if two put it in opposite orders, each by more than any stated margin, and it's otherwise too close to tell if one is within that margin. Signs are counted likewise. A percentage is null where the mean size is within the margin. Agreement between methods doesn't show that they're right.", "quantities": [{"quantity": "the barrier from the lowest earlier minimum on the surface to the saddle, in eV", "methods_and_checks": ["Plane-wave PAW DFT on slabs in the DFT code, with no zero-point terms. A learned potential proposed the structures, r²SCAN+rVV10 converged them, and any other method is a single point on those. This sort of step missed our check against measurements. Against 3 measured activation energies for an H atom to take hydrogen from silicon or diamond, with zero-point terms added and the lowest of our mechanisms for each, r²SCAN+rVV10 was off by 0.15 eV on average (131% of their mean size), and too low in each. Most of that error is diamond's, as silicon has almost no barrier. RPBE has no dispersion term, so can put a state that dispersion binds, as it does a large adsorbed molecule, far too high. The methods' agreement is therefore also counted without it. A value “on a cluster” is a hybrid's on the slab, corrected to the named method on a cluster that is cut from it, and so isn't independent of that hybrid's."], "members": [{"member": "at a surface Ge atom next to Ge", "r²SCAN+rVV10": 0.07, "CCSD(T) on a cluster": 0.24, "HSE06-D3(BJ)": 0.15, "rev-vdW-DF2": 0.02, "RPBE": 0.05, "ωB97M-V on a cluster": 0.25}, {"member": "at a surface Ge atom next to Si", "r²SCAN+rVV10": 0.07, "CCSD(T) on a cluster": 0.24, "HSE06-D3(BJ)": 0.15, "rev-vdW-DF2": 0.02, "RPBE": 0.05, "ωB97M-V on a cluster": 0.25}, {"member": "at a surface Si atom", "r²SCAN+rVV10": 0.25, "CCSD(T) on a cluster": 0.52, "HSE06-D3(BJ)": 0.36, "rev-vdW-DF2": 0.14, "RPBE": 0.18, "ωB97M-V on a cluster": 0.52}], "agreement": {"margin": 0.03, "all methods but CCSD(T) on a cluster and RPBE and ωB97M-V on a cluster": {"on_each_member's_sign": {"agree": 1, "disagree": 0, "too_close_to_tell": 2}, "on_each_pair's_order": {"agree": 2, "disagree": 0, "too_close_to_tell": 1}}, "all methods": {"on_each_member's_sign": {"agree": 1, "disagree": 0, "too_close_to_tell": 2}, "on_each_pair's_order": {"agree": 2, "disagree": 0, "too_close_to_tell": 1}}, "HSE06-D3(BJ) against r²SCAN+rVV10": {"on_each_member's_sign": {"agree": 3, "disagree": 0}, "on_each_pair's_order": {"agree": 2, "disagree": 0, "too_close_to_tell": 1}, "mean_difference": 0.09, "mean_absolute_difference_as_percent_of_the_mean_size": 69.2, "mean_absolute_difference_in_changes_between_members_as_percent_of_their_mean_size": 16.7}, "rev-vdW-DF2 against r²SCAN+rVV10": {"on_each_member's_sign": {"agree": 1, "disagree": 0, "too_close_to_tell": 2}, "on_each_pair's_order": {"agree": 2, "disagree": 0, "too_close_to_tell": 1}, "mean_difference": -0.07, "mean_absolute_difference_as_percent_of_the_mean_size": 53.8, "mean_absolute_difference_in_changes_between_members_as_percent_of_their_mean_size": 33.3}, "CCSD(T) on a cluster against r²SCAN+rVV10": {"on_each_member's_sign": {"agree": 3, "disagree": 0}, "on_each_pair's_order": {"agree": 2, "disagree": 0, "too_close_to_tell": 1}, "mean_difference": 0.203, "mean_absolute_difference_as_percent_of_the_mean_size": 156.4, "mean_absolute_difference_in_changes_between_members_as_percent_of_their_mean_size": 55.6}, "RPBE against r²SCAN+rVV10": {"on_each_member's_sign": {"agree": 3, "disagree": 0}, "on_each_pair's_order": {"agree": 2, "disagree": 0, "too_close_to_tell": 1}, "mean_difference": -0.0367, "mean_absolute_difference_as_percent_of_the_mean_size": 28.2, "mean_absolute_difference_in_changes_between_members_as_percent_of_their_mean_size": 27.8}, "ωB97M-V on a cluster against r²SCAN+rVV10": {"on_each_member's_sign": {"agree": 3, "disagree": 0}, "on_each_pair's_order": {"agree": 2, "disagree": 0, "too_close_to_tell": 1}, "mean_difference": 0.21, "mean_absolute_difference_as_percent_of_the_mean_size": 161.5, "mean_absolute_difference_in_changes_between_members_as_percent_of_their_mean_size": 50.0}}}, {"quantity": "the largest rise on the whole way from the reactants to the products, any desorption included, in eV", "methods_and_checks": ["Plane-wave PAW DFT on slabs in the DFT code, with no zero-point terms. A learned potential proposed the structures, r²SCAN+rVV10 converged them, and any other method is a single point on those. This sort of step missed our check against measurements. Against 3 measured activation energies for an H atom to take hydrogen from silicon or diamond, with zero-point terms added and the lowest of our mechanisms for each, r²SCAN+rVV10 was off by 0.15 eV on average (131% of their mean size), and too low in each. Most of that error is diamond's, as silicon has almost no barrier. RPBE has no dispersion term, so can put a state that dispersion binds, as it does a large adsorbed molecule, far too high. The methods' agreement is therefore also counted without it. A value “on a cluster” is a hybrid's on the slab, corrected to the named method on a cluster that is cut from it, and so isn't independent of that hybrid's."], "members": [{"member": "at a surface Ge atom next to Ge", "r²SCAN+rVV10": 0.27, "CCSD(T) on a cluster": 0.26, "HSE06-D3(BJ)": 0.3, "rev-vdW-DF2": 0.28, "RPBE": 0.13, "ωB97M-V on a cluster": 0.28}, {"member": "at a surface Ge atom next to Si", "r²SCAN+rVV10": 0.13, "CCSD(T) on a cluster": 0.24, "HSE06-D3(BJ)": 0.16, "rev-vdW-DF2": 0.13, "RPBE": 0.13, "ωB97M-V on a cluster": 0.26}, {"member": "at a surface Si atom", "r²SCAN+rVV10": 0.25, "CCSD(T) on a cluster": 0.52, "HSE06-D3(BJ)": 0.36, "rev-vdW-DF2": 0.19, "RPBE": 0.26, "ωB97M-V on a cluster": 0.53}], "agreement": {"margin": 0.03, "all methods but CCSD(T) on a cluster and RPBE and ωB97M-V on a cluster": {"on_each_member's_sign": {"agree": 3, "disagree": 0}, "on_each_pair's_order": {"agree": 2, "disagree": 1}}, "all methods": {"on_each_member's_sign": {"agree": 3, "disagree": 0}, "on_each_pair's_order": {"agree": 1, "disagree": 1, "too_close_to_tell": 1}}, "HSE06-D3(BJ) against r²SCAN+rVV10": {"on_each_member's_sign": {"agree": 3, "disagree": 0}, "on_each_pair's_order": {"agree": 2, "disagree": 0, "too_close_to_tell": 1}, "mean_difference": 0.0567, "mean_absolute_difference_as_percent_of_the_mean_size": 26.2, "mean_absolute_difference_in_changes_between_members_as_percent_of_their_mean_size": 57.1}, "rev-vdW-DF2 against r²SCAN+rVV10": {"on_each_member's_sign": {"agree": 3, "disagree": 0}, "on_each_pair's_order": {"agree": 2, "disagree": 0, "too_close_to_tell": 1}, "mean_difference": -0.0167, "mean_absolute_difference_as_percent_of_the_mean_size": 10.8, "mean_absolute_difference_in_changes_between_members_as_percent_of_their_mean_size": 50.0}, "CCSD(T) on a cluster against r²SCAN+rVV10": {"on_each_member's_sign": {"agree": 3, "disagree": 0}, "on_each_pair's_order": {"agree": 1, "disagree": 0, "too_close_to_tell": 2}, "mean_difference": 0.123, "mean_absolute_difference_as_percent_of_the_mean_size": 60.0, "mean_absolute_difference_in_changes_between_members_as_percent_of_their_mean_size": 200.0}, "RPBE against r²SCAN+rVV10": {"on_each_member's_sign": {"agree": 3, "disagree": 0}, "on_each_pair's_order": {"agree": 1, "disagree": 0, "too_close_to_tell": 2}, "mean_difference": -0.0433, "mean_absolute_difference_as_percent_of_the_mean_size": 23.1, "mean_absolute_difference_in_changes_between_members_as_percent_of_their_mean_size": 107.1}, "ωB97M-V on a cluster against r²SCAN+rVV10": {"on_each_member's_sign": {"agree": 3, "disagree": 0}, "on_each_pair's_order": {"agree": 1, "disagree": 0, "too_close_to_tell": 2}, "mean_difference": 0.14, "mean_absolute_difference_as_percent_of_the_mean_size": 64.6, "mean_absolute_difference_in_changes_between_members_as_percent_of_their_mean_size": 192.9}}}, {"quantity": "the saddle's energy from the gas, in eV", "methods_and_checks": ["Plane-wave PAW DFT on slabs in the DFT code, with no zero-point terms. A learned potential proposed the structures, r²SCAN+rVV10 converged them, and any other method is a single point on those. This sort of step missed our check against measurements. Against 3 measured activation energies for an H atom to take hydrogen from silicon or diamond, with zero-point terms added and the lowest of our mechanisms for each, r²SCAN+rVV10 was off by 0.15 eV on average (131% of their mean size), and too low in each. Most of that error is diamond's, as silicon has almost no barrier. RPBE has no dispersion term, so can put a state that dispersion binds, as it does a large adsorbed molecule, far too high. The methods' agreement is therefore also counted without it. A value “on a cluster” is a hybrid's on the slab, corrected to the named method on a cluster that is cut from it, and so isn't independent of that hybrid's."], "members": [{"member": "at a surface Ge atom next to Ge", "r²SCAN+rVV10": 0.0, "CCSD(T) on a cluster": 0.22, "HSE06-D3(BJ)": 0.13, "rev-vdW-DF2": -0.05, "RPBE": 0.13, "ωB97M-V on a cluster": 0.26}, {"member": "at a surface Ge atom next to Si", "r²SCAN+rVV10": 0.0, "CCSD(T) on a cluster": 0.22, "HSE06-D3(BJ)": 0.13, "rev-vdW-DF2": -0.05, "RPBE": 0.13, "ωB97M-V on a cluster": 0.26}, {"member": "at a surface Si atom", "r²SCAN+rVV10": 0.18, "CCSD(T) on a cluster": 0.5, "HSE06-D3(BJ)": 0.34, "rev-vdW-DF2": 0.07, "RPBE": 0.26, "ωB97M-V on a cluster": 0.53}], "agreement": {"margin": 0.03, "all methods but CCSD(T) on a cluster and RPBE and ωB97M-V on a cluster": {"on_each_member's_sign": {"agree": 1, "disagree": 2}, "on_each_pair's_order": {"agree": 2, "disagree": 0, "too_close_to_tell": 1}}, "all methods": {"on_each_member's_sign": {"agree": 1, "disagree": 2}, "on_each_pair's_order": {"agree": 2, "disagree": 0, "too_close_to_tell": 1}}, "HSE06-D3(BJ) against r²SCAN+rVV10": {"on_each_member's_sign": {"agree": 1, "disagree": 0, "too_close_to_tell": 2}, "on_each_pair's_order": {"agree": 2, "disagree": 0, "too_close_to_tell": 1}, "mean_difference": 0.14, "mean_absolute_difference_as_percent_of_the_mean_size": 233.3, "mean_absolute_difference_in_changes_between_members_as_percent_of_their_mean_size": 16.7}, "rev-vdW-DF2 against r²SCAN+rVV10": {"on_each_member's_sign": {"agree": 1, "disagree": 0, "too_close_to_tell": 2}, "on_each_pair's_order": {"agree": 2, "disagree": 0, "too_close_to_tell": 1}, "mean_difference": -0.07, "mean_absolute_difference_as_percent_of_the_mean_size": 116.7, "mean_absolute_difference_in_changes_between_members_as_percent_of_their_mean_size": 33.3}, "CCSD(T) on a cluster against r²SCAN+rVV10": {"on_each_member's_sign": {"agree": 1, "disagree": 0, "too_close_to_tell": 2}, "on_each_pair's_order": {"agree": 2, "disagree": 0, "too_close_to_tell": 1}, "mean_difference": 0.253, "mean_absolute_difference_as_percent_of_the_mean_size": 422.2, "mean_absolute_difference_in_changes_between_members_as_percent_of_their_mean_size": 55.6}, "RPBE against r²SCAN+rVV10": {"on_each_member's_sign": {"agree": 1, "disagree": 0, "too_close_to_tell": 2}, "on_each_pair's_order": {"agree": 2, "disagree": 0, "too_close_to_tell": 1}, "mean_difference": 0.113, "mean_absolute_difference_as_percent_of_the_mean_size": 188.9, "mean_absolute_difference_in_changes_between_members_as_percent_of_their_mean_size": 27.8}, "ωB97M-V on a cluster against r²SCAN+rVV10": {"on_each_member's_sign": {"agree": 1, "disagree": 0, "too_close_to_tell": 2}, "on_each_pair's_order": {"agree": 2, "disagree": 0, "too_close_to_tell": 1}, "mean_difference": 0.29, "mean_absolute_difference_as_percent_of_the_mean_size": 483.3, "mean_absolute_difference_in_changes_between_members_as_percent_of_their_mean_size": 50.0}}}, {"quantity": "the adsorption energy, in eV", "methods_and_checks": ["Plane-wave PAW DFT on slabs in the DFT code, with no zero-point terms. A learned potential proposed the structures, r²SCAN+rVV10 converged them, and any other method is a single point on those. This sort of step missed our check against measurements. Against 3 measured activation energies for an H atom to take hydrogen from silicon or diamond, with zero-point terms added and the lowest of our mechanisms for each, r²SCAN+rVV10 was off by 0.15 eV on average (131% of their mean size), and too low in each. Most of that error is diamond's, as silicon has almost no barrier. RPBE has no dispersion term, so can put a state that dispersion binds, as it does a large adsorbed molecule, far too high. The methods' agreement is therefore also counted without it. A value “on a cluster” is a hybrid's on the slab, corrected to the named method on a cluster that is cut from it, and so isn't independent of that hybrid's."], "members": [{"member": "at a surface Ge atom next to Ge", "r²SCAN+rVV10": -0.07, "CCSD(T) on a cluster": -0.02, "HSE06-D3(BJ)": -0.02, "rev-vdW-DF2": -0.07, "RPBE": 0.07, "ωB97M-V on a cluster": 0.01}, {"member": "at a surface Ge atom next to Si", "r²SCAN+rVV10": -0.07, "CCSD(T) on a cluster": -0.02, "HSE06-D3(BJ)": -0.02, "rev-vdW-DF2": -0.07, "RPBE": 0.07, "ωB97M-V on a cluster": 0.01}, {"member": "at a surface Si atom", "r²SCAN+rVV10": -0.07, "CCSD(T) on a cluster": -0.01, "HSE06-D3(BJ)": -0.02, "rev-vdW-DF2": -0.07, "RPBE": 0.08, "ωB97M-V on a cluster": 0.01}], "agreement": {"margin": 0.03, "all methods but CCSD(T) on a cluster and RPBE and ωB97M-V on a cluster": {"on_each_member's_sign": {"agree": 0, "disagree": 0, "too_close_to_tell": 3}, "on_each_pair's_order": {"agree": 0, "disagree": 0, "too_close_to_tell": 3}}, "all methods": {"on_each_member's_sign": {"agree": 0, "disagree": 3}, "on_each_pair's_order": {"agree": 0, "disagree": 0, "too_close_to_tell": 3}}, "HSE06-D3(BJ) against r²SCAN+rVV10": {"on_each_member's_sign": {"agree": 0, "disagree": 0, "too_close_to_tell": 3}, "on_each_pair's_order": {"agree": 0, "disagree": 0, "too_close_to_tell": 3}, "mean_difference": 0.05, "mean_absolute_difference_as_percent_of_the_mean_size": 71.4, "mean_absolute_difference_in_changes_between_members_as_percent_of_their_mean_size": null}, "rev-vdW-DF2 against r²SCAN+rVV10": {"on_each_member's_sign": {"agree": 3, "disagree": 0}, "on_each_pair's_order": {"agree": 0, "disagree": 0, "too_close_to_tell": 3}, "mean_difference": 0.0, "mean_absolute_difference_as_percent_of_the_mean_size": 0.0, "mean_absolute_difference_in_changes_between_members_as_percent_of_their_mean_size": null}, "CCSD(T) on a cluster against r²SCAN+rVV10": {"on_each_member's_sign": {"agree": 0, "disagree": 0, "too_close_to_tell": 3}, "on_each_pair's_order": {"agree": 0, "disagree": 0, "too_close_to_tell": 3}, "mean_difference": 0.0533, "mean_absolute_difference_as_percent_of_the_mean_size": 76.2, "mean_absolute_difference_in_changes_between_members_as_percent_of_their_mean_size": null}, "RPBE against r²SCAN+rVV10": {"on_each_member's_sign": {"agree": 0, "disagree": 3}, "on_each_pair's_order": {"agree": 0, "disagree": 0, "too_close_to_tell": 3}, "mean_difference": 0.143, "mean_absolute_difference_as_percent_of_the_mean_size": 204.8, "mean_absolute_difference_in_changes_between_members_as_percent_of_their_mean_size": null}, "ωB97M-V on a cluster against r²SCAN+rVV10": {"on_each_member's_sign": {"agree": 0, "disagree": 0, "too_close_to_tell": 3}, "on_each_pair's_order": {"agree": 0, "disagree": 0, "too_close_to_tell": 3}, "mean_difference": 0.08, "mean_absolute_difference_as_percent_of_the_mean_size": 114.3, "mean_absolute_difference_in_changes_between_members_as_percent_of_their_mean_size": null}}}, {"quantity": "the reaction energy, in eV", "methods_and_checks": ["Plane-wave PAW DFT on slabs in the DFT code, with no zero-point terms. A learned potential proposed the structures, r²SCAN+rVV10 converged them, and any other method is a single point on those. This sort of step missed our check against measurements. Against 3 measured activation energies for an H atom to take hydrogen from silicon or diamond, with zero-point terms added and the lowest of our mechanisms for each, r²SCAN+rVV10 was off by 0.15 eV on average (131% of their mean size), and too low in each. Most of that error is diamond's, as silicon has almost no barrier. RPBE has no dispersion term, so can put a state that dispersion binds, as it does a large adsorbed molecule, far too high. The methods' agreement is therefore also counted without it. A value “on a cluster” is a hybrid's on the slab, corrected to the named method on a cluster that is cut from it, and so isn't independent of that hybrid's."], "members": [{"member": "at a surface Ge atom next to Ge", "r²SCAN+rVV10": -0.9, "CCSD(T) on a cluster": -0.91, "HSE06-D3(BJ)": -0.84, "rev-vdW-DF2": -1.05, "RPBE": -1.26, "ωB97M-V on a cluster": -0.9}, {"member": "at a surface Ge atom next to Si", "r²SCAN+rVV10": -0.89, "CCSD(T) on a cluster": -0.91, "HSE06-D3(BJ)": -0.83, "rev-vdW-DF2": -1.03, "RPBE": -1.25, "ωB97M-V on a cluster": -0.9}, {"member": "at a surface Si atom", "r²SCAN+rVV10": -0.37, "CCSD(T) on a cluster": -0.37, "HSE06-D3(BJ)": -0.33, "rev-vdW-DF2": -0.49, "RPBE": -0.72, "ωB97M-V on a cluster": -0.29}], "agreement": {"margin": 0.03, "all methods but CCSD(T) on a cluster and RPBE and ωB97M-V on a cluster": {"on_each_member's_sign": {"agree": 3, "disagree": 0}, "on_each_pair's_order": {"agree": 2, "disagree": 0, "too_close_to_tell": 1}}, "all methods": {"on_each_member's_sign": {"agree": 3, "disagree": 0}, "on_each_pair's_order": {"agree": 2, "disagree": 0, "too_close_to_tell": 1}}, "HSE06-D3(BJ) against r²SCAN+rVV10": {"on_each_member's_sign": {"agree": 3, "disagree": 0}, "on_each_pair's_order": {"agree": 2, "disagree": 0, "too_close_to_tell": 1}, "mean_difference": 0.0533, "mean_absolute_difference_as_percent_of_the_mean_size": 7.4, "mean_absolute_difference_in_changes_between_members_as_percent_of_their_mean_size": 3.8}, "rev-vdW-DF2 against r²SCAN+rVV10": {"on_each_member's_sign": {"agree": 3, "disagree": 0}, "on_each_pair's_order": {"agree": 2, "disagree": 0, "too_close_to_tell": 1}, "mean_difference": -0.137, "mean_absolute_difference_as_percent_of_the_mean_size": 19.0, "mean_absolute_difference_in_changes_between_members_as_percent_of_their_mean_size": 5.7}, "CCSD(T) on a cluster against r²SCAN+rVV10": {"on_each_member's_sign": {"agree": 3, "disagree": 0}, "on_each_pair's_order": {"agree": 2, "disagree": 0, "too_close_to_tell": 1}, "mean_difference": -0.01, "mean_absolute_difference_as_percent_of_the_mean_size": 1.4, "mean_absolute_difference_in_changes_between_members_as_percent_of_their_mean_size": 3.8}, "RPBE against r²SCAN+rVV10": {"on_each_member's_sign": {"agree": 3, "disagree": 0}, "on_each_pair's_order": {"agree": 2, "disagree": 0, "too_close_to_tell": 1}, "mean_difference": -0.357, "mean_absolute_difference_as_percent_of_the_mean_size": 49.5, "mean_absolute_difference_in_changes_between_members_as_percent_of_their_mean_size": 1.9}, "ωB97M-V on a cluster against r²SCAN+rVV10": {"on_each_member's_sign": {"agree": 3, "disagree": 0}, "on_each_pair's_order": {"agree": 2, "disagree": 0, "too_close_to_tell": 1}, "mean_difference": 0.0233, "mean_absolute_difference_as_percent_of_the_mean_size": 4.2, "mean_absolute_difference_in_changes_between_members_as_percent_of_their_mean_size": 17.0}}}]}